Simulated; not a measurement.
{"property": "how strain changes a hop's barrier", "host": "α-Al2O3", "formula": "Al2O3", "defect": "an interstitial Ca", "symbol": "Ca_i", "method": "Plane-wave PAW DFT, in a supercell of 190 sites with one k-point away from Γ, Gaussian smearing of 0.01 eV and no symmetry, at 0 K and without vibrations, dispersion or spin–orbit coupling. The starts are the lowest form and the highest saddle of the lowest path for long-range travel that a search with elastic bands had found in r²SCAN, without strain and with an older build. r²SCAN relaxed the atoms to 0.005 eV/Å without strain, and to 0.01 at each strain of the series. The saddle, to twice those forces, came from a minimum-mode search that tested its curvature and order once but not its ends, and was mostly followed by relaxations across that mode and our own Newton steps along it. HSE06 and PBEsol each moved the atoms again, without strain. Each method has its own lattice and elastic constants, and its cutoff's middle is 570 eV in r²SCAN, 510 eV in HSE06 and 510 eV in PBEsol. Each relaxed cell was searched for lower electronic states. A strained one starts from the unstrained structure and magnetic order, so another form may come lower under strain. Dipoles come from the stress less the perfect supercell's, averaged over the defect's own symmetry. Charged formation energies have Kumagai and Oba's correction, with r²SCAN's static permittivity and its slope in the strain. Their dipoles take the band edge's own slope, in place of the program's estimated offset. A barrier is a plain difference of energies.", "known_error": "This kind missed its check against measurements. The main methods missed five measured migration volumes, all small, by 93% of their mean size on average. Only one was in a host with a gap, germanium, where r²SCAN has the right sign but over twice the size. No saddle's anisotropy was checked. A migration volume can depend on the supercell's size, mostly in oxides and Ge. In r²SCAN a larger supercell changed 13 of 77 migration volumes by over 10% and 0.5 Å³, with a median of 19% among those. Ten of them were among the 32 in oxides, and two among the five in Ge.", "definitions": "Strain and stress are positive in tension. The conventional cell's a lies along x and its b in the plane of x and y, and tensors are listed as xx, yy, zz, yz, xz and xy. The elastic dipole is minus the formation energy's slope in the strain, with the atoms' chemical potentials fixed. The relaxation volume is that energy's slope in the pressure, where 1 Å³ is 6.24 meV/GPa. It's the crystal's change of volume at a fixed number of sites. An atom's listed neighbours are only its nearest, and may leave out bonds that are over about a tenth longer. A charged defect's values depend on where its electrons go, and have the Fermi level tied to the valence band's top unless they name the conduction band. Where a strain splits either edge, dipoles and slopes take its mean. The barrier is the saddle's energy over the lowest form's, which needn't lie beside it, and leaves out the defect's formation. The migration dipole is the saddle's less the mean over the lowest form's orientations, and a positive migration volume means that pressure raises the barrier. Under biaxial strain the crystal is a film on the named plane with a free face, and under uniaxial stress a bar along the named direction with free sides, both by linear elasticity. Slopes are for the printed orientation under each equivalent plane or direction. The series takes at each sign the one that lowers the energy most, as if the defect could turn, and does so for the form and the saddle separately, so it gives the easiest copy of this hop, which needn't be enough for long-range travel. The barrier's slopes hold only while a strain splits the lowest form's orientations by less than kT.", "notes": ["In its lowest form the added Ca has taken a site of Al, and the atom between the sites is the Al that it ousted.", "This charge needn't be the stable one at a given Fermi level.", "The series changes the barrier by more than the margin at which the search met another saddle on this path and another path's top. No such rival was strained, so at the larger strains this needn't be the barrier to travel."], "host_crystal": {"space_group": "R-3c", "a_b_c_Å": {"r²SCAN": [4.759, 4.759, 12.996], "HSE06": [4.753, 4.753, 12.98], "PBEsol": [4.774, 4.774, 13.014]}, "volume_per_atom_Å3": {"r²SCAN": 8.5, "HSE06": 8.46, "PBEsol": 8.56}, "bulk_modulus_GPa": {"r²SCAN": 255, "HSE06": 258, "PBEsol": 242}, "elastic_constants_in_r²SCAN_GPa": {"C11": 499, "C12": 162, "C13": 119, "C14": 22, "C24": -22, "C33": 503, "C44": 150, "C56": 22, "C66": 168}, "band_gap_eV": {"r²SCAN": 7.15, "HSE06": 8.17, "PBEsol": 6.04}, "gap_under_pressure_meV_per_GPa": {"r²SCAN": 49.6, "HSE06": 51.3, "PBEsol": 49.4}}, "lowest_form": {"charge": 2, "net_spin_μB": 0, "structure_in_r²SCAN": {"point_group_within_0.1_Å": "1", "in_words": "One Ca has 6 O at 2.02 to 2.39 Å and 2 Al at 2.81 to 2.92 Å, and lies 0.31 Å from a site of Al, which in the perfect crystal has 6 neighbours at a mean 1.91 Å. One Al lies between the sites, with 6 O at 1.82 to 1.88 Å and 2 Al at 2.31 to 2.32 Å. The host's other largest moves are Al by 0.39 Å, Al by 0.39 Å, O by 0.38 Å and O by 0.34 Å.", "nearest_atoms_Å": ["Al -1.25 0.73 -0.27", "Ca 1.25 -0.73 0.27", "O -0.77 -0.61 0.87", "O -0.44 2.02 0.79", "O 0.26 0.72 -1.35", "O -1.96 2.07 -1.34", "O -2.04 -0.58 -1.34", "O -2.81 0.81 0.78", "O 2.30 -2.36 0.85", "O 1.99 1.11 0.88", "O 2.68 -0.70 -1.45", "O 0.36 -1.96 -1.46", "Al -1.19 0.72 -2.58", "Al -1.24 0.74 2.05", "Al 3.58 -2.07 -0.54", "Al 1.21 -0.72 -2.65"]}, "Bader_charges_and_volumes_in_r²SCAN": "Ca +1.51 e and 9.6 Å³; Al +2.58 e and 2.8 Å³; the perfect host's Al +2.60 e and 3.1 Å³; the perfect host's O -1.73 e and 12.1 Å³", "elastic_dipole_eV": {"r²SCAN": [26.2, 27.7, 54.5, 2.6, 0.9, -2.9], "HSE06": [26.1, 27.6, 54.5, 2.6, 0.9, -2.9], "PBEsol": [24.3, 25.7, 52.3, 2.2, 0.8, -2.6]}, "relaxation_volume_Å3": {"r²SCAN": 23.1, "HSE06": 22.9, "PBEsol": 23.0}, "relaxation_volume_with_the_Fermi_level_at_the_conduction_band_Å3": {"r²SCAN": 39.0, "HSE06": 39.3, "PBEsol": 38.9}}, "saddle": {"charge": 2, "net_spin_μB": 0, "structure_in_r²SCAN": {"point_group_within_0.1_Å": "1", "in_words": "One Ca lies between the sites, with 2 O at 1.92 to 1.95 Å, 2 O at 2.19 to 2.30 Å, 2 O at 2.45 to 2.58 Å and 2 Al at 2.58 to 2.62 Å. One Al lies between the sites, with 6 O at 1.78 to 2.05 Å, 1 Al at 2.34 Å and 1 Ca at 2.58 Å. One Al lies between the sites, with 4 O at 1.76 to 1.85 Å, 2 O at 2.04 to 2.05 Å and 1 Al at 2.34 Å. A site of Al, which in the perfect crystal has 6 neighbours at a mean 1.91 Å, is empty, with 5 O at 1.84 to 2.14 Å and 1 O at 2.59 Å from its middle. A site of Al, which in the perfect crystal has 6 neighbours at a mean 1.91 Å, is empty, with 2 O at 1.83 to 1.91 Å, 3 O at 2.08 to 2.22 Å and 1 O at 2.50 Å from its middle. In all, the count of empty sites is 2, and that of guests and atoms off their own sites 4. The host's other largest moves are O by 0.58 Å, Al by 0.36 Å and Al by 0.35 Å.", "nearest_atoms_Å": ["Al 0.17 -1.49 1.82", "O -0.71 -0.01 1.47", "Ca -0.05 -0.03 -0.34", "Al 0.24 1.50 -2.38", "O 1.10 0.02 -1.90", "O 1.10 2.79 -1.49", "O -0.74 -2.74 0.92", "O 1.74 -1.42 0.89", "O -1.40 1.43 -1.49", "O 0.89 -2.76 2.96", "O -0.53 2.77 -3.52", "O 1.74 1.46 -3.66", "O 1.60 1.30 0.89", "O 1.04 -0.12 3.05", "O -1.41 -1.45 3.13", "O -0.66 0.12 -3.60", "O 0.94 -2.63 -1.51", "O -0.62 2.65 0.94", "O -1.33 -1.33 -1.53", "Al 0.15 -1.38 4.17"]}, "Bader_charges_and_volumes_in_r²SCAN": "Ca +1.50 e and 9.8 Å³; Al +2.58 e and 3.0 Å³; Al +2.58 e and 2.9 Å³", "elastic_dipole_eV": {"r²SCAN": [20.1, 23.4, 95.4, -5.8, -9.7, -3.1], "HSE06": [19.9, 23.6, 95.8, -5.9, -10.2, -3.2], "PBEsol": [19.4, 22.0, 89.1, -5.1, -8.0, -2.5]}, "relaxation_volume_Å3": {"r²SCAN": 30.1, "HSE06": 29.9, "PBEsol": 29.9}, "relaxation_volume_with_the_Fermi_level_at_the_conduction_band_Å3": {"r²SCAN": 46.0, "HSE06": 46.4, "PBEsol": 45.8}}, "hop": {"largest_moves_between_its_ends": "Ca by (0.0, -2.0, -0.1) Å", "barrier_eV": {"r²SCAN": 3.38, "HSE06": 3.33, "PBEsol": 3.23}, "migration_dipole_eV": {"r²SCAN": [-6.7, -3.4, 41.0, -5.8, -9.7, -3.1], "HSE06": [-6.9, -3.2, 41.4, -5.9, -10.2, -3.2], "PBEsol": [-5.4, -2.8, 36.9, -5.1, -8.0, -2.5]}, "migration_volume_Å3": {"r²SCAN": 7.1, "HSE06": 7.2, "PBEsol": 7.0}, "slopes_of_the_barrier": {"meV_per_%_of_biaxial_strain": {"(0 0 1)": {"r²SCAN": 295, "HSE06": 300, "PBEsol": 268}}, "meV_per_%_of_strain_under_uniaxial_stress": {"[1 0 0]": {"r²SCAN": 114, "HSE06": 118, "PBEsol": 102}, "[0 1 0]": {"r²SCAN": 79, "HSE06": 79, "PBEsol": 73}, "[1 1 0]": {"r²SCAN": 118, "HSE06": 119, "PBEsol": 107}}}, "classical_rates_with_an_assumed_prefactor_of_1e13_per_s": {"at_400_°C": {"log10_of_hops_per_s": {"r²SCAN": -12.3, "HSE06": -11.9, "PBEsol": -11.2}, "factor_at_1_GPa_of_pressure": {"r²SCAN": 0.47, "HSE06": 0.46, "PBEsol": 0.47}, "range_of_the_methods_in_decades": 1.1}, "at_1000_°C": {"log10_of_hops_per_s": {"r²SCAN": -0.4, "HSE06": -0.2, "PBEsol": 0.2}, "factor_at_1_GPa_of_pressure": {"r²SCAN": 0.67, "HSE06": 0.66, "PBEsol": 0.67}, "range_of_the_methods_in_decades": 0.6}}}, "agreement_of_the_methods": "Each of the defect's volumes and slopes has 3 methods. Of the 9 that aren't close to zero, they agree on every sign, and their range is a median 3% of the largest size.", "series_in_r²SCAN": {"hydrostatic_pressure": {"volume_change_%": [-1.5, 0.0, 1.5], "pressure_GPa": [3.96, 0.0, -3.71], "lowest_form": {"mean_distance_from_Ca_to_its_4_nearest_O_Å": [2.1, 2.111, 2.122]}, "saddle": {"mean_distance_from_Ca_to_its_2_nearest_O_Å": [1.924, 1.933, 1.943]}, "barrier_eV": [3.549, 3.38, 3.21]}, "biaxial_strain_on_(0 0 1)": {"strain_%": [-2.0, -1.0, 0.0, 1.0, 2.0], "stress_GPa": [-12.97, -6.27, 0.0, 5.85, 11.31], "volume_change_per_unit_strain": 1.53, "lowest_form": {"mean_distance_from_Ca_to_its_4_nearest_O_Å": [2.082, 2.096, 2.111, 2.126, 2.141]}, "saddle": {"mean_distance_from_Ca_to_its_2_nearest_O_Å": [1.924, 1.928, 1.933, 1.939, 1.945]}, "barrier_eV": [2.734, 3.071, 3.38, 3.659, 3.904]}, "uniaxial_stress_along_[1 0 0]_unless_another_is_named": {"strain_%": [-1.0, 0.0, 1.0], "stress_GPa": [-4.31, 0.0, 4.23], "volume_change_per_unit_strain": 0.54, "lowest_form": {"direction": ["[1 1 0]", null, "[0 1 0]"], "mean_distance_from_Ca_to_its_4_nearest_O_Å": [2.107, 2.111, 2.116]}, "saddle": {"direction": ["[1 1 0]", null, "[0 1 0]"], "mean_distance_from_Ca_to_its_2_nearest_O_Å": [1.933, 1.933, 1.936]}, "barrier_eV": [3.285, 3.38, 3.492]}}, "run_times": ["r²SCAN relaxation and search for lower states of the perfect supercell, in the DFT code (190 atoms): 118 s on 8 vCPUs (AMD EPYC).", "r²SCAN relaxation and search for lower states, in the DFT code (191 atoms): 157 s on 8 vCPUs (AMD EPYC).", "r²SCAN relaxations and searches for lower states under strain of the perfect supercell, in the DFT code, 4 runs (190 atoms): 191 to 291 s each on 8 vCPUs (AMD EPYC).", "r²SCAN relaxations and searches for lower states under strain, in the DFT code (191 atoms): 1,034 s on 8 vCPUs (AMD EPYC).", "r²SCAN saddle search and search for lower states, in the DFT code (191 atoms): 1,234 s on 8 vCPUs (Intel Xeon).", "r²SCAN saddle searches and searches for lower states under strain, in the DFT code (191 atoms): 1,096 s on 8 vCPUs (AMD EPYC).", "HSE06 relaxation and search for lower states of the perfect supercell, in the DFT code (190 atoms): 35 s on one H200.", "HSE06 relaxation and search for lower states, in the DFT code (191 atoms): 28 s on one H100.", "HSE06 saddle search and search for lower states, in the DFT code (191 atoms): 34 s on one H100.", "PBEsol relaxation and search for lower states of the perfect supercell, in the DFT code (190 atoms): 55 s on 8 vCPUs (AMD EPYC).", "PBEsol relaxation and search for lower states, in the DFT code (191 atoms): 497 s on 8 vCPUs (Intel Xeon).", "PBEsol saddle search and search for lower states, in the DFT code (191 atoms): 171 s on 8 vCPUs (AMD EPYC)."]}